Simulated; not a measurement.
{"formula": "Zr2VFe5B2", "space_group": "P4/mbm", "property": "Bader charges", "method": {"name": "r²SCAN, with Bader's analysis of the density", "program": "our DFT code", "known_error": "In our tests on over 100 crystals, our DFT code's and VASP's mean charges of an element differed by 0.01 e in the median, and by about 0.3 e at most, in perchlorates, where our DFT code's match a calculation with all the electrons."}, "notes": ["Sites are numbered by element in the order of the structure's list, and are given only where an element's atoms differ by 0.05 e or more.", "A Bader charge is not an oxidation state: in a salt it's usually smaller, and in an alloy it also counts how the atoms share the space.", "Our own script averages the atoms' charges, and gives any maximum of the density on a bond between two like atoms of a non-metal or metalloid to those atoms.", "Electrons between the atoms, as in an electride, count as an atom's unless the density has a maximum there.", "The remaining notes are on the crystal's structure and ground state.", "r²SCAN puts the magnetic metals Cr, Fe and Co too low in energy beside many of their compounds, so one that has been made can seem unstable, most of all where that element is among its competing phases.", "r²SCAN can give a metal moments that are too large, or that the real one lacks, and can choose the wrong order."], "structure": {"cell": {"a": 8.8, "c": 3.055}, "sites": [["Zr", "4g", 0.1743, 0.6743, 0], ["V", "2a", 0, 0, 0], ["Fe", "2c", 0, 0.5, 0.5], ["Fe", "8j", 0.0661, 0.2178, 0.5], ["B", "4g", 0.381, 0.881, 0]], "relaxed_in": "r²SCAN", "starting_structure": "a guess, made by putting other elements into a known structure and scaling its cell"}, "values": {"mean_charges_e": {"Zr": 1.52, "V": 0.81, "Fe": -0.41, "B": -0.89}, "charges_of_unlike_sites_e": {"Fe1": -0.21, "Fe2": -0.46}, "mean_basin_volumes_Å3": {"Zr": 12.4, "V": 11.0, "Fe": 12.8, "B": 9.3}}, "ground_state": {"method": "r²SCAN", "program": "our DFT code", "energy_above_hull_meV_per_atom": 209, "magnetic_order": "antiferromagnetic"}, "run_times": {"this_property": ["Our DFT code, r²SCAN single point with Bader charges (20 atoms, 352 k-points, spin-polarised): 3.8 min on 16 vCPUs (Intel Xeon)."]}}